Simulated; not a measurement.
{"formula": "CrNb2O6", "space_group": "C2/m", "property": "electric field gradients and quadrupole couplings", "method": {"name": "r²SCAN+U (U = 1 eV on Cr)", "program": "dft", "known_error": "In our tests on 74 crystals, none a known magnet or with a U, 83 quadrupole couplings lay typically 10% from the measured ones, but small ones can be far off, and in four salts with nearly degenerate d orbitals Fe's Mössbauer splittings were mostly 1.6 to 3 times too large."}, "notes": ["The gradients are for atoms at rest. Vzz is the tensor's principal value of largest size. A coupling is the size of eQVzz/h, for the isotope's tabulated quadrupole moment Q (Stone, IAEA, INDC(NDS)-0833, 2021). A site's number counts its element's sites in the structure's order.", "The gradients are those of the magnetic state, whose order, uneven filling of the orbitals or slight distortion can give a site a gradient or an asymmetry that the structure's symmetry forbids. Where it makes a site's atoms differ, the largest is given. An NQR line leaves out the hyperfine field of that order, which would split it.", "The remaining notes are on the crystal's structure and ground state.", "In our tests on oxides, the gap in r²SCAN with a U missed measured ones by 0.5 eV on average, and was about as often too wide as too narrow.", "r²SCAN+U can choose the wrong magnetic order, or give one to a crystal that really has none."], "caution": "Some of these results are doubtful; see the notes after them.", "structure": {"cell": {"a": 9.849, "b": 3.775, "c": 6.649, "beta": 114.81}, "sites": [["Cr", "2a", 0, 0, 0], ["Nb", "4i", 0.1835, 0, 0.6461], ["O", "4i", 0.0163, 0, 0.709], ["O", "4i", 0.3026, 0, 0.4301], ["O", "4i", 0.3483, 0, 0.9044]], "relaxed_in": "r²SCAN+U (U = 1 eV on Cr)", "starting_structure": "a calculated one from the Alexandria database"}, "values": {"sites": {"Cr": {"Vzz_1e21_V_per_m2": 3.63, "asymmetry": 0.7, "isotope": "53Cr", "quadrupole_coupling_size_MHz": 13.2, "highest_NQR_line_MHz": 7.1}, "Nb": {"Vzz_1e21_V_per_m2": 7.16, "asymmetry": 0.53, "Vzz_axis": "at 46° to its shortest bond (to O)", "isotope": "93Nb", "quadrupole_coupling_size_MHz": 55.4, "highest_NQR_line_MHz": 9.01}, "O1": {"Vzz_1e21_V_per_m2": 1.69, "asymmetry": 0.39, "isotope": "17O", "quadrupole_coupling_size_MHz": 1.04, "highest_NQR_line_MHz": 0.304}, "O2": {"Vzz_1e21_V_per_m2": -3.57, "asymmetry": 0.82, "isotope": "17O", "quadrupole_coupling_size_MHz": 2.21, "highest_NQR_line_MHz": 0.602}, "O3": {"Vzz_1e21_V_per_m2": 3.23, "asymmetry": 0.79, "isotope": "17O", "quadrupole_coupling_size_MHz": 2.0, "highest_NQR_line_MHz": 0.547}}}, "ground_state": {"method": "r²SCAN+U", "program": "dft", "energy_above_hull_meV_per_atom": 60, "magnetic_order": "antiferromagnetic"}, "notes_on_the_results": {"notes": ["By Löwdin's projections, Nb's d orbitals hold 3.08 electrons, and dxy + dx²−y² − (dxz + dyz)/2 − dz² is +0.04, with z along the axis of Vzz. These counts move charge from anions to cations, so they compare only between sites with like neighbours, and to about 0.03 electron. A positive imbalance makes Vzz more positive, but uneven p orbitals, which aren't counted, often outweigh it.", "Where the asymmetry is near 1, Vzz's sign and axis say little.", "The remaining notes are on the crystal's structure and ground state.", "Another structure of this formula, one built by analogy with a form of CrTa₂O₆, in space group P4_2/mnm, lies 56 meV per atom below the crystal.", "The electrons with a U may settle in several states, and this is the lowest that a search found in this cell."]}, "run_times": {"this_property": ["r²SCAN+U single point with electric field gradients (18 atoms, 200 k-points, spin-polarised): 15 s on 16 vCPUs (AMD EPYC).", "r²SCAN+U single point (18 atoms, 200 k-points, spin-polarised): 21 s on 16 vCPUs (AMD EPYC).", "Together these used 9.6 vCPU-minutes."]}}